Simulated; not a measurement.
{"series": "CH3C(CH)(CH2)NH2* → CH3C(C)(CH2)NH2* + H*, on the clean faces of conductors", "what_changes": "the face", "about": "These values are gathered from the members' own records, and the series may have further members that aren't given here. A pair of members is compared in the methods that have both. The methods disagree on it if two put it in opposite orders, each by more than any stated margin, and it's otherwise too close to tell if one is within that margin. Signs are counted likewise. A percentage is null where the mean size is within the margin. Agreement between methods doesn't show that they're right.", "quantities": [{"quantity": "the reaction's energy, in eV", "methods_and_checks": ["Plane-wave PAW DFT. rev-vdW-DF2 made the structures and vibrations, from starts that learned potentials proposed, and r²SCAN+rVV10, optB88-vdW and RPBE are single points on those structures. optB88-vdW is close kin to rev-vdW-DF2, so their agreement shows little, and RPBE has no dispersion, so it binds large fragments too weakly. A star marks what is adsorbed. Each fragment is alone in its cell on a clean face, where a film that grows is crowded and rough. Energies are electronic, with no zero-point energy unless they say so. Against 9 binding energies of H, O and small molecules on Ru, Rh and Ir, derived from measurements, the mean absolute error was 0.33 eV (29% of the mean size) in rev-vdW-DF2, 0.49 (43%) in r²SCAN+rVV10, 0.33 (29%) in optB88-vdW and 0.29 (25%) in RPBE. In rev-vdW-DF2, all of them were too strong. RPBE's error is mostly that of NH₃ and two alkanes, which it binds too weakly or not at all. In rev-vdW-DF2, 7 differences between them of over 0.2 eV (0.61 on average) were 25% off, and 100% had the right sign. So rev-vdW-DF2 missed our pass mark (0.2 eV and 25%, with differences under 50% off and 85% right in sign). Trends between faces are barely tested. No measured case had a halogen, a precursor or a large ligand, or was on Mo or a compound."], "members": [{"member": "Pt(111)", "rev-vdW-DF2": 0.03, "r²SCAN+rVV10": -0.07, "optB88-vdW": 0.15, "RPBE": 0.11}, {"member": "β-Mo₂N(001)", "rev-vdW-DF2": -0.25, "r²SCAN+rVV10": -0.13, "optB88-vdW": -0.12, "RPBE": -0.17}], "agreement": {"margin": 0.05, "all methods but RPBE": {"on_each_member's_sign": {"agree": 1, "disagree": 1}, "on_each_pair's_order": {"agree": 1, "disagree": 0}}, "all methods": {"on_each_member's_sign": {"agree": 1, "disagree": 1}, "on_each_pair's_order": {"agree": 1, "disagree": 0}}, "r²SCAN+rVV10 against rev-vdW-DF2": {"on_each_member's_sign": {"agree": 1, "disagree": 0, "too_close_to_tell": 1}, "on_each_pair's_order": {"agree": 1, "disagree": 0}, "mean_difference": 0.01, "mean_absolute_difference_as_percent_of_the_mean_size": 78.6, "mean_absolute_difference_in_changes_between_members_as_percent_of_their_mean_size": 78.6}, "optB88-vdW against rev-vdW-DF2": {"on_each_member's_sign": {"agree": 1, "disagree": 0, "too_close_to_tell": 1}, "on_each_pair's_order": {"agree": 1, "disagree": 0}, "mean_difference": 0.125, "mean_absolute_difference_as_percent_of_the_mean_size": 89.3, "mean_absolute_difference_in_changes_between_members_as_percent_of_their_mean_size": 3.6}, "RPBE against rev-vdW-DF2": {"on_each_member's_sign": {"agree": 1, "disagree": 0, "too_close_to_tell": 1}, "on_each_pair's_order": {"agree": 1, "disagree": 0}, "mean_difference": 0.08, "mean_absolute_difference_as_percent_of_the_mean_size": 57.1, "mean_absolute_difference_in_changes_between_members_as_percent_of_their_mean_size": 0.0}}}, {"quantity": "the barrier, as the rise from the reactants to the highest of them, the top and the products, in eV", "methods_and_checks": ["Plane-wave PAW DFT. rev-vdW-DF2 made the structures and vibrations, from starts that learned potentials proposed, and r²SCAN+rVV10, optB88-vdW and RPBE are single points on those structures. optB88-vdW is close kin to rev-vdW-DF2, so their agreement shows little, and RPBE has no dispersion, so it binds large fragments too weakly. A star marks what is adsorbed. Each fragment is alone in its cell on a clean face, where a film that grows is crowded and rough. Energies are electronic, with no zero-point energy unless they say so. Against 15 barriers of small molecules on Ru, Rh, Ir and NiAl, derived from measurements (three are those of functionals that match molecular beams, one of them RPBE), the mean absolute error was 0.41 eV (46% of the mean size) in rev-vdW-DF2, 0.50 (55%) in r²SCAN+rVV10, 0.35 (39%) in optB88-vdW and 0.16 (18%) in RPBE. On average rev-vdW-DF2 put the 7 from the gas 0.56 eV (77%) too low, the 5 splittings on the surface 0.29 eV (31%) too low and the 3 recombinations 0.28 eV (22%) too high. In rev-vdW-DF2, 29 differences between them of over 0.2 eV (0.87 on average) were 58% off, and 86% had the right sign. So rev-vdW-DF2 missed our pass mark (0.2 eV and 25%, with differences under 50% off and 85% right in sign). RPBE met it. Trends between faces are barely tested. No measured case had a halogen, a precursor or a large ligand, or was on Mo or a silicide."], "members": [{"member": "Pt(111)", "rev-vdW-DF2": 0.72, "r²SCAN+rVV10": 0.66, "optB88-vdW": 0.85, "RPBE": 0.83}, {"member": "β-Mo₂N(001)", "rev-vdW-DF2": 0.28, "r²SCAN+rVV10": 0.34, "optB88-vdW": 0.38, "RPBE": 0.33}], "agreement": {"margin": 0.05, "all methods but RPBE": {"on_each_member's_sign": {"agree": 2, "disagree": 0}, "on_each_pair's_order": {"agree": 1, "disagree": 0}}, "all methods": {"on_each_member's_sign": {"agree": 2, "disagree": 0}, "on_each_pair's_order": {"agree": 1, "disagree": 0}}, "r²SCAN+rVV10 against rev-vdW-DF2": {"on_each_member's_sign": {"agree": 2, "disagree": 0}, "on_each_pair's_order": {"agree": 1, "disagree": 0}, "mean_difference": 0.0, "mean_absolute_difference_as_percent_of_the_mean_size": 12.0, "mean_absolute_difference_in_changes_between_members_as_percent_of_their_mean_size": 27.3}, "optB88-vdW against rev-vdW-DF2": {"on_each_member's_sign": {"agree": 2, "disagree": 0}, "on_each_pair's_order": {"agree": 1, "disagree": 0}, "mean_difference": 0.115, "mean_absolute_difference_as_percent_of_the_mean_size": 23.0, "mean_absolute_difference_in_changes_between_members_as_percent_of_their_mean_size": 6.8}, "RPBE against rev-vdW-DF2": {"on_each_member's_sign": {"agree": 2, "disagree": 0}, "on_each_pair's_order": {"agree": 1, "disagree": 0}, "mean_difference": 0.08, "mean_absolute_difference_as_percent_of_the_mean_size": 16.0, "mean_absolute_difference_in_changes_between_members_as_percent_of_their_mean_size": 13.6}}}]}